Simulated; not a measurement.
{"formula": "CaMgPb", "space_group": "Pnma", "property": "band gap", "method": {"name": "HSE06, without phonons or spin–orbit coupling, but for the values that name the coupling", "program": "dft", "known_error": "In our tests HSE06 closed several narrow gaps, of up to 0.3 eV, and an optical one of 0.75 eV. A zero can also be false where the real crystal has a lower symmetry."}, "caution": "The crystal's structure or ground state is in some doubt; see the notes after the results.", "values": {"band_gap_eV": 0.0, "band_gap_with_spin_orbit_eV": 0.0}, "structure": {"cell": {"a": 7.933, "b": 4.728, "c": 8.878}, "sites": [["Ca", "4c", 0.021, 0.25, 0.1828], ["Mg", "4c", 0.1406, 0.25, 0.561], ["Pb", "4c", 0.2629, 0.25, 0.8825]], "relaxed_in": "r²SCAN", "starting_structure": "a calculated one from the Materials Project"}, "ground_state": {"method": "r²SCAN", "program": "dft", "energy_above_hull_meV_per_atom": 0, "band_gap_eV": 0.0, "band_gap_with_spin_orbit_eV": 0.0, "magnetic_order": "none"}, "notes_on_the_results": {"notes": ["The valence and conduction bands overlap, by at least 0.04 eV.", "When HSE06 is made self-consistent with spin–orbit coupling, any gap is still under 0.05 eV.", "The remaining notes are on the crystal's structure and ground state.", "The ground state's bands, in r²SCAN, touch or overlap only slightly, and that functional can close a real gap.", "Spin–orbit coupling takes the ground state's density of states at the Fermi level from 0.04 to 0.13 per eV per atom."]}, "run_times": {"this_property": ["HSE06 single point with band energies (12 atoms, 54 k-points, bands at 7 k-points): 37 s on 16 vCPUs (AMD EPYC).", "HSE06+SOC single point with band energies (12 atoms, 54 k-points, bands at 2 k-points): 33 min on 32 vCPUs (AMD EPYC).", "Together these used 18 vCPU-hours."]}}